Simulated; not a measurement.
{"formula": "EuTiF6", "space_group": "Fm-3m", "property": "magnetic ordering temperature, exchange couplings and magnons", "method": {"name": "r²SCAN+U (U = 5.4 eV on Eu) linear response, with a classical Monte Carlo", "program": "The DFT code and UppASD 6.0.2", "known_error": "It gave 0.5 to 2.9 times the measured one, and came within a quarter for none."}, "notes": ["The spins are turned slightly, with all the electrons free to relax, and the energy is mapped on E = −Σ J e·e over pairs of unit vectors, so a positive J favours parallel spins.", "The magnons are from linear spin-wave theory without anisotropy.", "The Curie–Weiss temperature is much rougher than an ordering temperature, and can have the wrong sign where couplings compete.", "A coupling's neighbours are the number of such pairs that an atom of its first site has, on average.", "With the same couplings, quantum spins S would have mean-field and Curie–Weiss temperatures (S + 1)/S times as large as these classical ones.", "The model leaves out the spins' dipolar energy, which matters where they order at a few kelvin.", "With a U the couplings and magnons may still be too strong. Classical spins order too low, which can hide that in the temperature.", "The remaining notes are on the crystal's structure and ground state.", "r²SCAN can make the volume of a compound of divalent Eu 5% too small.", "r²SCAN puts europium's filled 4f states too high, so the real gap may be much wider than r²SCAN's.", "r²SCAN can choose the wrong magnetic order, or give one to a crystal that really has none."], "caution": "Some of these results are doubtful; see the notes after them.", "values": {"curie_temperature_K": 8.9, "mean_field_temperature_K": 11, "curie_weiss_temperature_K": 11, "model_keeps_the_order": true, "magnon_bandwidth_meV": 0.95, "spin_wave_stiffness_meV_Å2": 5.7, "exchange_stiffness_pJ_per_m": 0.1, "mean_spins_with_what_they_induce_μB": {"Eu": 7.0}, "chief_couplings": [{"pair": "Eu–Eu", "distance_Å": 6.01, "neighbours": 12, "J_meV": 0.18}, {"pair": "Eu–Eu", "distance_Å": 8.5, "neighbours": 6, "J_meV": 0.11}]}, "structure": {"cell": {"a": 8.5}, "sites": [["Eu", "4a", 0, 0, 0], ["Ti", "4b", 0.5, 0.5, 0.5], ["F", "24e", 0.2772, 0, 0]], "relaxed_in": "r²SCAN", "starting_structure": "a calculated one, made by putting other elements into a structure from the Materials Project or the Crystallography Open Database and relaxing it with the learned potential PET-OMat"}, "ground_state": {"method": "r²SCAN", "program": "dft", "energy_above_hull_meV_per_atom": 6, "magnetic_order": "ferromagnetic"}, "notes_on_the_results": {"notes": ["Europium's couplings are weak, so they can be sensitive to the PAW data, to the U, and to the orbitals on which that acts, which here are orthogonalised pseudo-atomic ones.", "In this calculation it is an insulator, with a gap of 0.76 eV. That is judged on a k-mesh, between whose points so narrow a gap may close.", "All of one atom's couplings add up to: Eu +2.74 meV. The model fades them out between 7 and 14 Å, and each sum is of the faded ones, though the chief couplings are given whole.", "In the model this order is stable against every small turn, so no spiral, canting or other order lies lower.", "The response is on a k-mesh of 216 points, with a smearing of 0.05 eV."]}, "run_times": {"this_property": ["r²SCAN+U single point (8 atoms, 5×5×5 k-mesh, spin-polarised, light settings): 7 s on 4 vCPUs (Intel Xeon).", "r²SCAN+U single point with exchange couplings (8 atoms, 6×6×6 k-mesh, spin-polarised): 1.9 min on 4 vCPUs (Intel Xeon).", "UppASD, classical Heisenberg Monte Carlo temperature scan with the model's ground state and spin waves (1 spin and 39 couplings per cell, supercells of some thousands of spins): 2.2 min on 2 vCPUs (AMD EPYC).", "Together these used 13 vCPU-minutes."]}}